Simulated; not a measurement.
{"formula": "YAlO3", "space_group": "Pnma", "property": "relaxed structure and ground state", "method": {"name": "LDA", "program": "dft", "in_general": "The crystal is relaxed with density functional theory in a plane-wave PAW code, using LDA, the local density approximation, with spin. DFT starts from a learned potential's guess (PET-MAD or PET-OMat) where that lies near the starting structure, and from the starting structure too where the guess goes far. A few collinear magnetic orders are tried wherever a moment survives, and the relaxation keeps the starting symmetry unless such an order lowers it. All this is at 0 K, for perfectly ordered crystals, without zero-point energy, spin–orbit coupling, a Hubbard U or long-range dispersion forces.", "caveats": ["Its PAW files were made for PBE, and in tests two programs' LDA formation energies typically differed by 0.01 eV per atom, and by 0.02 in oxides."]}, "values": {"volume_Å3_per_atom": 9.84, "density_g_per_cm3": 5.53, "formation_energy_eV_per_atom": -3.744, "band_gap_eV": 5.68, "least_direct_gap_eV": 5.71, "magnetic_order": "none"}, "structure": {"cell": {"a": 5.276, "b": 7.292, "c": 5.116}, "sites": [["Y", "4c", 0.0552, 0.25, 0.487], ["Al", "4a", 0, 0, 0], ["O", "4c", 0.4781, 0.25, 0.5855], ["O", "8d", 0.2058, 0.5451, 0.7053]], "relaxed_in": "LDA", "starting_structure": "a calculated one from the Materials Project", "before_relaxation": {"space_group": "Pnma", "cell": {"a": 5.317, "b": 7.372, "c": 5.176}, "sites": [["Y", "4c", 0.0523, 0.25, 0.4881], ["Al", "4a", 0, 0, 0], ["O", "4c", 0.4787, 0.25, 0.5832], ["O", "8d", 0.2066, 0.5439, 0.7063]]}}, "notes_on_the_results": {"notes": ["Relaxed YAlO₃: space group Pnma, 20 atoms in the primitive cell, 9.84 Å³ per atom, 5.53 g/cm³", "Neighbours: Y has 8 O at 2.22 to 2.55 Å [1 more O at 2.96 Å]. Al has 6 O (2 at 1.88, 2 at 1.89 and 2 at 1.90 Å) [AlO₆ octahedron]. O1 has 2 Al at 1.88 Å (152° apart) and 2 Y at 2.22 and 2.29 Å. O2 has 2 Al at 1.89 and 1.90 Å (152° apart) and 3 Y (1 at 2.26, 1 at 2.43 and 1 at 2.55 Å). The shortest Y–Al distance is 2.97 Å, Y–Y 3.58 Å and Al–Al 3.65 Å.", "Formation energy: −3.744 eV per atom, from hcp Y (space group P6_3/mmc), fcc Al (space group Fm-3m) and O₂ molecules.", "Magnetism: no moments survive from a start with parallel spins.", "Band gap (LDA): 5.68 eV, indirect, from Γ to a point near k = (0, 0, 0.2). At their nearest, the two edges' k-points lie 0.25 Å⁻¹ apart. The least direct gap is 5.71 eV, at Γ. Here k is in the reciprocal axes of the conventional cell."]}, "run_times": {"this_calculation": ["LDA single point, 2 runs (20 atoms): 6 s (200 k-points) and 10 s (72 k-points, spin-polarised) on 4 vCPUs.", "LDA relaxation (20 atoms, 72 k-points, 5 steps): 7 s on 4 vCPUs (AMD EPYC).", "LDA single point with band energies, 3 runs (20 atoms, 54 k-points): from 4 s (bands at 12 k-points) to 14 s (bands at 91 k-points) on 4 vCPUs, summing to 23 s.", "Together these used 3.1 vCPU-minutes."]}}